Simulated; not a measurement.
{"formula": "Y2AuZn", "space_group": "Pm", "property": "Mössbauer parameters", "of": {"nucleus": "197Au"}, "method": {"name": "r²SCAN", "program": "dft", "known_error": "Those of linear gold(I) were 11 to 38% too small, and those of square-planar gold(III) up to 1.9 mm/s off, most of all where the measured one is near zero."}, "notes": ["Spin–orbit coupling is left out, which can move the gradients at and beside Au. In our tests it moved some heavy elements' by next to nothing, and Bi's in Bi₂Se₃ by over half.", "The line was fitted to shifts from −1.47 to +2.45 mm/s, so one outside that range may be further off."], "values": {"sites": {"Au": {"isomer_shift_mm_per_s": null, "quadrupole_splitting_mm_per_s": 3.06, "Vzz_1e21_V_per_m2": 28.8, "asymmetry": 0.05, "Vzz_axis": "at 81° to its shortest bond (to Zn)"}}}, "structure": {"cell": {"a": 3.748, "b": 4.588, "c": 5.617, "beta": 103.29}, "sites": [["Y", "1a", 0, 0, 0], ["Y", "1b", 0.236, 0.5, 0.5623], ["Au", "1a", 0.6829, 0, 0.435], ["Zn", "1b", 0.5533, 0.5, 0.1179]], "relaxed_in": "r²SCAN", "starting_structure": "a calculated one from the Alexandria database"}, "ground_state": {"method": "r²SCAN", "program": "dft", "energy_above_hull_meV_per_atom": 20, "magnetic_order": "none"}, "notes_on_the_results": {"notes": ["The parameters are for atoms at rest. Velocities are for the γ ray of 77.3 keV. The splitting has the sign of eQVzz, for the ground level's tabulated quadrupole moment Q of +547 mb (Stone, IAEA, INDC(NDS)-0833, 2021).", "At Au the isomer shift comes out as +6.31 mm/s.", "By Löwdin's projections in the DFT code, Au's d orbitals hold 9.56 electrons, and dxy + dx²−y² − (dxz + dyz)/2 − dz² is −0.02, with z along the axis of Vzz. These counts move charge from anions to cations, so they compare only between sites with like neighbours, and to about 0.03 electron. A positive imbalance makes Vzz more positive, but uneven p orbitals, which aren't counted, often outweigh it.", "The isomer shift is against a source in Pt, from the density at the nucleus by a straight line that is fitted to the measured shifts of 12 sites. It misses those by nearly a fifth of their range, so the shift isn't given as a value."]}, "run_times": {"this_property": ["r²SCAN single point with electric field gradients (4 atoms, 10,560 k-points): 64 s on 16 vCPUs (Intel Xeon).", "r²SCAN single point with electric field gradients on a coarser k-mesh as a check (4 atoms, 4,224 k-points): 2.0 min on 4 vCPUs (Intel Xeon).", "r²SCAN single point (4 atoms, 2,304 k-points): 43 s on 16 vCPUs (Intel Xeon).", "Together these used 36 vCPU-minutes."]}}